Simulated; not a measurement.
{"formula": "Rh3Sn", "space_group": "I4/mmm", "property": "orbital make-up of the electronic states", "method": {"name": "r²SCAN, with Löwdin's projections of the states", "program": "our DFT code", "known_error": "In our tests on 61 crystals, our DFT code and VASP agreed within 0.05 eV on a centre and 1 point on a share nine times in ten, but another choice of orbitals often changes a share by 10 to 60% of itself, and typically moves a centre by 0.1 eV, or by 0.3 for an early metal's d and 0.7 for a metal's p."}, "notes": ["Our DFT code projects the states on free atoms' orbitals, made orthogonal by Löwdin's method, and our own script averages over energy, so counts and shares are approximate.", "A shell's centre is the mean energy of the middle 80% of its filled states, over all its element's atoms, and its marks are the means around their 10% and 90% points. Its count includes its share of the bonds, so a formally empty shell has one too.", "Energies are from the Fermi level, and states are counted down to −12 eV, or −17 for Sn 5s and Sn 5p. A shell may have gaps between its marks, so its centre is a mean and needn't be a level. Weight in a distant band can pull a mark far out, and the centre too.", "Densities of states are of both spins, and are converged to about 5%, except beside narrow peaks and in dips. Those at the Fermi level are averaged over about 0.1 eV, so beside a steep edge they take in its tail.", "The rest of the states lies in shells that aren't named, such as most elements' outer s, or in no orbital, as between the atoms. Most metals' empty p shells aren't projected on, so their neighbours' counts and shares take in part of that weight.", "These states are calculated without spin–orbit coupling, which would split Sn 5p.", "The remaining notes are on the crystal's structure and ground state.", "The magnetic orders were compared without spin–orbit coupling, which is strong on Rh, and can change which is lowest."], "caution": "The crystal's structure or ground state is in some doubt; see the notes after the results.", "structure": {"cell": {"a": 3.996, "c": 7.579}, "sites": [["Rh", "2a", 0, 0, 0], ["Rh", "4d", 0, 0.5, 0.25], ["Sn", "2b", 0, 0, 0.5]], "relaxed_in": "r²SCAN", "starting_structure": "a calculated one from the Materials Project"}, "values": {"filled_shells": {"Rh 4d": {"electrons_per_atom": 8.3, "centre_eV": -2.67, "lower_mark_eV": -4.9, "upper_mark_eV": -0.7}, "Sn 5s": {"electrons_per_atom": 1.3, "centre_eV": -8.59, "lower_mark_eV": -9.8, "upper_mark_eV": -2.9}, "Sn 5p": {"electrons_per_atom": 2.6, "centre_eV": -4.39, "lower_mark_eV": -6.1, "upper_mark_eV": -1.5}}, "states_at_the_fermi_level_per_eV_per_atom": 0.89, "mean_states_per_eV_per_atom_in_ranges_from_the_fermi_level": {"−1.5 to 0 eV": 1.28, "−0.3 to 0 eV": 0.95, "0 to 0.3 eV": 1.01, "0 to 1.5 eV": 0.61}, "shares_at_the_fermi_level_percent": {"Rh 4d": 91, "Sn 5p": 4, "Sn 5s": 1, "the rest": 3}, "states_at_the_fermi_level_per_eV_per_atom_of_its_element": {"Rh 4d": 1.07, "Sn 5s": 0.042, "Sn 5p": 0.15}}, "ground_state": {"method": "r²SCAN", "program": "our DFT code", "energy_above_hull_meV_per_atom": 21, "magnetic_order": "ferromagnetic"}, "notes_on_the_results": {"notes": ["Within 1.5 eV of the Fermi level the density of states, per eV and atom and averaged over about 0.1 eV, is highest (1.96) at −1.15 eV. Within 1.5 eV of the Fermi level it is lowest (0.31) at +1.20 eV.", "The remaining notes are on the crystal's structure and ground state.", "The crystal lies 21 meV per atom above another structure of this formula, one from our own calculations in space group I4/mmm too but with its atoms arranged differently.", "DFT often gives a metal weak moments that the real one lacks, so this one's may not be real."]}, "run_times": {"this_property": ["Our DFT code, r²SCAN single point with density of states (4 atoms, 10×10×10 k-mesh, 19×19×19 k-mesh for the density of states, spin-polarised): 19 s on 16 vCPUs (AMD EPYC)."]}}